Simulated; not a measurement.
{"material": "amorphous SiO₂/largely crystalline HfO₂ with an oxide layer of 50% Eu and 50% Zr", "family": "dipole layers between amorphous silica and largely crystalline hafnia", "design": {"dopant": "Zr", "codopant": "Eu", "share": 50}, "added_cations_1e14_per_cm2": {"Eu": 3.63, "Zr": 3.63}, "method": "Learned potentials made this structure. NEP89 quenched the two films, and PET-MAD relaxed them, and then, with every mass set to 25 u, melted the middle of the stack at 5000 K, held it at 3200 K for 4.5 ps, cooled it to 1400 K in 9 ps and then to 100 K, and relaxed it. r²SCAN in VASP at 420 eV (PAW, Γ point, dipole correction) then relaxed it for up to 12 steps, towards 0.12 eV/Å. Atoms tagged 0 stayed where the potentials put them, and those tagged 2 moved as one body. A threshold shift is the vacuum step of a blank, which is the same stack with a layer of HfO₂, less this stack's. The learned potential is poor for open 4f shells, so it melted Y in place of Eu, and only the DFT relaxation tells the two apart. There Eu is trivalent, with its 4f electrons held in the core, so their levels are left out of the gap. Our DFT code has no PAW file of Eu, Gd or Yb with 4f in the core, so VASP calculated these cells. The undoped ones are our DFT code's.", "check_against_measurements": "This method missed its check: for six elements, differences between mean shifts were 0.32 V off, where 0.25 was allowed and predicting no change gives 0.44. That supports a large change's direction, and not its size. The other quantities are unchecked. No measured shift was compared for Eu. No measured shift was compared for Zr.", "limits": "There is no silicon channel, gate metal or fixed charge, and the layer was put at the interface by hand. The potentials have no explicit long-range electrostatics. PET-MAD's energies favour large dipoles more than r²SCAN's do, so it probably exaggerates differences between layers. The slab's free faces can set its gap. The melt's height is fixed by an assumed volume for each oxide, which the added thickness mostly repeats.", "note": "This is one small glass. Its step scatters from glass to glass by 0.6 to 1.2 V, depending on the layer, so only the mean of many is a prediction. A state's shares are of its weight inside VASP's PAW spheres, and another division would give other shares.", "zero_of_the_shifts": "The blank only adds HfO₂ to HfO₂, which should shift nothing, yet its vacuum step lies 0.26 ± 0.05 V from that of the stack with no layer, for an unknown cause. So the zero of these shifts is unsure by about that much, and those from the blank were mostly more negative than the measured ones.", "threshold_shift_of_all_cells_V": {"mean": -0.274, "standard_error": 0.07, "cells": 127, "mean_from_the_stack_with_no_layer": -0.013}, "r2SCAN": {"vacuum_step_hafnia_less_silica_eV": -0.524, "slab_gap_eV": 3.953, "highest_filled_state_shares": {"O": 0.9, "Si": 0.0, "Hf": 0.09, "Zr": 0.0, "Eu": 0.01}, "lowest_empty_state_shares": {"O": 0.15, "Si": 0.01, "Hf": 0.03, "Zr": 0.5, "Eu": 0.3}, "threshold_shift_V": -0.865, "largest_force_left_eV_per_angstrom": 0.152, "dopants": {"Eu": {"effective_coordination_number": 5.36, "oxygen_bond_angstrom": 2.309, "share_of_its_oxygens_on_Si": 0.29, "share_of_its_oxygens_on_Hf": 0.47}, "Zr": {"effective_coordination_number": 4.46, "oxygen_bond_angstrom": 2.038, "share_of_its_oxygens_on_Si": 0.44, "share_of_its_oxygens_on_Hf": 0.33}}, "Si_O_Si_bridges": 42, "oxygens_on_one_Si": 12, "O_O_bonds": 0}, "structure_from_the_learned_potentials": {"cell_angstrom": [10.5, 10.5, 29.0], "elements": "O O O Si O O Si Si O O O O O O Si O O Si Si O O O Si O O Si Si Si Si O O O Si Si O O O O O O O O O Si O Si O O O O O O Si Si Si O Si O Si O Si O O Si O Si Si O O O O O O O Hf O O O Hf O O O Hf O O O O Hf Hf Hf O Hf Hf Hf O Hf Hf O Hf O Hf Hf O O O Hf Hf O O O O O Hf O O O Hf O O O Hf Hf O Hf O Hf Hf O O O O O O O O O Hf O O O O O O O Zr O O O Zr O O O O O Zr O Eu Zr O Eu O O O Eu Eu O", "tags": "0010101110110011100001100000111101010111100011001100110001111111000011002121222112111212221121211121112122122111121222122221211111122211222212121111111111111111111111", "positions_angstrom": [[1.993, 1.491, 8.707], [4.124, 2.274, 7.31], [0.936, 8.448, 9.804], [9.264, 4.665, 5.786], [8.541, 8.616, 9.682], [5.684, 2.677, 5.279], [4.633, 9.845, 9.35], [3.702, 3.884, 11.066], [8.395, 0.554, 10.35], [8.797, 4.752, 7.34], [4.364, 0.766, 10.091], [3.494, 8.829, 9.932], [2.145, 7.383, 7.77], [10.11, 0.345, 8.462], [6.498, 5.249, 10.518], [7.789, 8.576, 14.551], [3.534, 3.569, 9.51], [0.971, 0.713, 7.7], [4.201, 2.12, 5.704], [4.209, 0.537, 5.342], [8.827, 8.846, 5.795], [4.219, 0.068, 12.781], [8.745, 10.135, 9.053], [0.707, 1.694, 6.417], [6.186, 9.282, 5.775], [2.077, 8.446, 6.537], [9.853, 7.606, 6.105], [4.667, 9.713, 6.163], [3.557, 0.828, 11.509], [9.628, 8.528, 16.421], [7.953, 4.993, 11.326], [6.622, 4.553, 9.06], [0.854, 7.152, 8.735], [9.018, 3.732, 11.007], [7.365, 2.613, 7.409], [5.177, 4.622, 11.314], [4.688, 10.034, 7.751], [1.777, 7.037, 14.509], [7.236, 7.226, 16.842], [0.84, 5.886, 9.719], [2.104, 8.26, 12.198], [10.065, 7.369, 7.732], [2.804, 2.816, 5.131], [7.881, 3.848, 8.327], [2.094, 0.141, 11.19], [7.991, 1.023, 11.832], [1.689, 9.894, 7.142], [1.978, 3.761, 7.408], [0.096, 3.909, 11.142], [6.473, 6.817, 10.235], [3.549, 8.567, 5.862], [7.71, 10.076, 7.799], [2.104, 9.038, 10.777], [0.948, 5.288, 11.248], [2.926, 2.761, 8.277], [8.186, 3.61, 5.112], [1.425, 3.113, 6.023], [6.049, 9.311, 9.842], [1.424, 8.378, 13.703], [7.317, 8.494, 12.031], [7.121, 8.303, 10.462], [8.548, 2.598, 12.03], [10.307, 8.64, 13.583], [8.864, 7.116, 16.533], [9.304, 6.249, 5.369], [7.235, 2.443, 5.787], [7.643, 9.903, 6.188], [7.726, 0.898, 5.496], [8.798, 3.255, 9.494], [2.523, 4.901, 11.53], [0.268, 4.088, 5.452], [0.856, 7.983, 5.554], [8.357, 4.862, 23.835], [4.637, 6.689, 18.318], [1.813, 3.109, 23.459], [2.729, 4.304, 14.438], [8.355, 1.363, 23.831], [0.341, 10.11, 22.074], [9.728, 8.359, 22.36], [4.222, 1.354, 20.256], [9.517, 4.836, 20.188], [0.339, 3.111, 22.072], [5.774, 8.322, 17.628], [9.247, 1.195, 15.677], [9.389, 6.36, 17.948], [3.064, 10.117, 21.876], [4.261, 8.452, 20.317], [1.814, 10.11, 23.461], [1.814, 6.609, 23.455], [7.064, 6.61, 23.463], [4.229, 4.699, 20.128], [2.796, 2.971, 19.803], [4.48, 8.362, 22.357], [2.885, 9.934, 19.765], [3.108, 8.362, 23.827], [8.13, 9.961, 19.663], [8.317, 6.675, 19.773], [9.44, 3.104, 18.155], [7.06, 3.109, 23.46], [9.995, 3.713, 14.198], [8.111, 3.072, 19.707], [0.213, 4.76, 18.379], [0.665, 1.361, 23.887], [9.402, 8.351, 20.292], [3.108, 4.859, 23.825], [9.727, 1.36, 22.36], [0.145, 1.354, 18.366], [5.916, 8.364, 23.888], [5.59, 3.109, 22.069], [4.707, 8.81, 15.922], [9.531, 1.54, 20.232], [6.592, 2.945, 18.212], [5.539, 1.261, 18.664], [3.066, 6.612, 21.871], [7.037, 5.069, 19.466], [5.592, 6.612, 22.073], [4.475, 1.359, 22.36], [0.667, 4.863, 23.885], [1.036, 4.867, 16.522], [8.315, 10.11, 21.876], [7.063, 10.11, 23.459], [9.726, 4.86, 22.36], [8.358, 8.36, 23.833], [5.352, 4.63, 18.376], [0.667, 8.357, 23.886], [3.138, 6.765, 19.73], [9.246, 9.785, 14.928], [6.546, 3.239, 14.265], [9.425, 10.345, 18.29], [1.686, 1.101, 19.76], [6.426, 0.309, 14.715], [8.314, 6.61, 21.877], [0.342, 6.61, 22.066], [5.916, 4.86, 23.884], [7.001, 1.256, 20.034], [4.058, 2.867, 18.238], [4.479, 4.86, 22.355], [5.914, 1.36, 23.886], [3.061, 3.106, 21.872], [3.106, 1.362, 23.835], [1.97, 8.279, 19.195], [8.312, 3.114, 21.875], [1.78, 5.241, 19.531], [5.594, 10.111, 22.067], [0.91, 5.232, 14.559], [4.686, 4.63, 16.468], [0.232, 6.035, 12.484], [6.16, 6.582, 13.713], [3.098, 10.329, 16.087], [6.606, 10.166, 18.036], [8.785, 0.549, 13.179], [3.632, 2.464, 11.914], [2.025, 9.615, 14.568], [3.89, 1.525, 15.39], [5.39, 1.547, 13.833], [6.437, 1.192, 12.066], [8.488, 6.946, 13.272], [8.589, 2.439, 14.34], [1.604, 0.868, 16.914], [2.754, 3.233, 16.4], [3.98, 10.265, 18.083], [7.01, 8.143, 19.412], [9.256, 6.202, 15.229], [5.025, 4.96, 14.412], [5.778, 8.787, 13.875], [1.451, 3.102, 18.306]]}, "structure_after_r2SCAN": {"cell_angstrom": [10.5, 10.5, 29.0], "elements": "O O O Si O O Si Si O O O O O O Si O O Si Si O O O Si O O Si Si Si Si O O O Si Si O O O O O O O O O Si O Si O O O O O O Si Si Si O Si O Si O Si O O Si O Si Si O O O O O O O Hf O O O Hf O O O Hf O O O O Hf Hf Hf O Hf Hf Hf O Hf Hf O Hf O Hf Hf O O O Hf Hf O O O O O Hf O O O Hf O O O Hf Hf O Hf O Hf Hf O O O O O O O O O Hf O O O O O O O Zr O O O Zr O O O O O Zr O Eu Zr O Eu O O O Eu Eu O", "tags": "0010101110110011100001100000111101010111100011001100110001111111000011002121222112111212221121211121112122122111121222122221211111122211222212121111111111111111111111", "positions_angstrom": [[1.993, 1.491, 8.707], [4.124, 2.274, 7.31], [0.968, 8.431, 9.829], [9.264, 4.665, 5.786], [8.576, 8.57, 9.623], [5.684, 2.677, 5.279], [4.681, 9.834, 9.348], [3.748, 3.862, 11.062], [8.469, 0.491, 10.351], [8.797, 4.752, 7.34], [4.429, 0.746, 10.108], [3.528, 8.817, 9.887], [2.145, 7.383, 7.77], [10.11, 0.345, 8.462], [6.555, 5.222, 10.554], [8.007, 8.557, 14.568], [3.567, 3.549, 9.506], [0.971, 0.713, 7.7], [4.201, 2.12, 5.704], [4.209, 0.537, 5.342], [8.827, 8.846, 5.795], [4.328, 0.084, 12.8], [8.766, 10.104, 9.036], [0.707, 1.694, 6.417], [6.186, 9.282, 5.775], [2.077, 8.446, 6.537], [9.853, 7.606, 6.105], [4.667, 9.713, 6.163], [3.632, 0.813, 11.536], [9.901, 8.491, 16.403], [8.008, 4.907, 11.331], [6.644, 4.575, 9.066], [0.854, 7.152, 8.735], [9.082, 3.663, 10.988], [7.365, 2.613, 7.409], [5.225, 4.594, 11.326], [4.688, 10.034, 7.751], [1.986, 6.923, 14.439], [7.524, 7.195, 16.84], [0.853, 5.869, 9.689], [2.268, 8.214, 12.178], [10.065, 7.369, 7.732], [2.804, 2.816, 5.131], [7.881, 3.848, 8.327], [2.17, 0.115, 11.214], [8.121, 0.926, 11.849], [1.689, 9.894, 7.142], [1.978, 3.761, 7.408], [0.161, 3.867, 11.081], [6.542, 6.796, 10.331], [3.549, 8.567, 5.862], [7.71, 10.076, 7.799], [2.169, 9.018, 10.776], [0.997, 5.255, 11.208], [2.926, 2.761, 8.277], [8.186, 3.61, 5.112], [1.425, 3.113, 6.023], [6.084, 9.259, 9.832], [1.661, 8.318, 13.715], [7.471, 8.547, 12.009], [7.188, 8.293, 10.467], [8.681, 2.508, 12.015], [10.563, 8.655, 13.61], [9.15, 7.073, 16.536], [9.304, 6.249, 5.369], [7.235, 2.443, 5.787], [7.643, 9.903, 6.188], [7.726, 0.898, 5.496], [8.8, 3.22, 9.476], [2.568, 4.884, 11.491], [0.268, 4.088, 5.452], [0.856, 7.983, 5.554], [8.716, 4.833, 23.826], [5.005, 6.638, 18.341], [2.172, 3.08, 23.45], [2.93, 4.225, 14.403], [8.713, 1.334, 23.822], [0.7, 10.081, 22.064], [10.086, 8.33, 22.351], [4.615, 1.308, 20.256], [9.861, 4.811, 20.189], [0.698, 3.082, 22.063], [6.105, 8.281, 17.679], [9.465, 1.156, 15.631], [9.678, 6.314, 17.94], [3.423, 10.088, 21.867], [4.649, 8.44, 20.307], [2.172, 10.081, 23.452], [2.172, 6.58, 23.446], [7.423, 6.58, 23.454], [4.531, 4.662, 20.117], [3.202, 2.85, 19.832], [4.838, 8.333, 22.348], [3.289, 9.914, 19.776], [3.466, 8.333, 23.818], [8.488, 9.918, 19.661], [8.661, 6.637, 19.788], [9.777, 3.057, 18.184], [7.419, 3.08, 23.45], [10.16, 3.677, 14.129], [8.453, 3.057, 19.707], [0.527, 4.752, 18.387], [1.023, 1.332, 23.878], [9.741, 8.311, 20.287], [3.466, 4.83, 23.816], [10.086, 1.331, 22.351], [0.487, 1.347, 18.46], [6.275, 8.335, 23.878], [5.948, 3.08, 22.06], [4.996, 8.762, 16.005], [9.898, 1.522, 20.257], [6.94, 2.93, 18.213], [5.927, 1.234, 18.646], [3.425, 6.582, 21.862], [7.372, 5.03, 19.48], [5.951, 6.583, 22.064], [4.834, 1.33, 22.35], [1.025, 4.834, 23.876], [1.238, 4.752, 16.497], [8.674, 10.081, 21.867], [7.421, 10.081, 23.45], [10.084, 4.831, 22.351], [8.716, 8.331, 23.824], [5.676, 4.599, 18.386], [1.025, 8.328, 23.877], [3.491, 6.764, 19.722], [9.466, 9.75, 14.935], [6.738, 3.195, 14.223], [9.785, 10.334, 18.309], [2.069, 1.052, 19.792], [6.676, 0.334, 14.727], [8.673, 6.581, 21.868], [0.701, 6.58, 22.056], [6.274, 4.831, 23.875], [7.378, 1.233, 20.011], [4.426, 2.811, 18.25], [4.837, 4.831, 22.346], [6.272, 1.33, 23.877], [3.419, 3.077, 21.863], [3.465, 1.333, 23.826], [2.383, 8.311, 19.145], [8.67, 3.085, 21.866], [2.061, 5.444, 19.393], [5.952, 10.082, 22.058], [1.101, 5.134, 14.547], [4.965, 4.598, 16.486], [0.319, 6.001, 12.453], [6.414, 6.553, 13.696], [3.367, 10.25, 16.159], [6.966, 10.116, 18.051], [8.968, 0.461, 13.16], [3.681, 2.451, 11.906], [2.358, 9.479, 14.614], [4.139, 1.427, 15.414], [5.563, 1.514, 13.855], [6.569, 1.12, 12.082], [8.709, 6.915, 13.236], [8.77, 2.377, 14.3], [1.904, 0.862, 16.974], [3.005, 3.165, 16.43], [4.346, 10.295, 18.094], [7.373, 8.097, 19.409], [9.52, 6.161, 15.227], [5.221, 4.917, 14.376], [5.954, 8.752, 13.882], [1.788, 3.114, 18.452]]}, "run_times": ["melt and quench of 2 cells with the learned potential PET-MAD, 64 runs (166 atoms): 3,130 to 5,239 s each on 4 vCPUs (AMD EPYC, Intel Xeon).", "r²SCAN relaxation in VASP, 128 runs (166 atoms): 823 to 12,157 s each on 16 vCPUs (AMD EPYC, Intel Xeon).", "HSE06 single point in VASP, 4 runs (166 atoms): 1,653 to 2,322 s each on 16 vCPUs (AMD EPYC, Intel Xeon)."]}